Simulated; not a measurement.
{"formula": "La2MgAg3Ga4", "space_group": "P-4m2", "property": "orbital make-up of the electronic states", "method": {"name": "r²SCAN, with Löwdin's projections of the states", "program": "our DFT code", "known_error": "In our tests on 61 crystals, our DFT code and VASP agreed within 0.05 eV on a centre and 1 point on a share nine times in ten, but another choice of orbitals often changes a share by 10 to 60% of itself, and typically moves a centre by 0.1 eV, or by 0.3 for an early metal's d and 0.7 for a metal's p."}, "notes": ["Our DFT code projects the states on free atoms' orbitals, made orthogonal by Löwdin's method, and our own script averages over energy, so counts and shares are approximate.", "A shell's centre is the mean energy of the middle 80% of its filled states, over all its element's atoms, and its marks are the means around their 10% and 90% points. Its count includes its share of the bonds, so a formally empty shell has one too.", "Energies are from the Fermi level, and states are counted down to −12 eV, or −17 for La 5d, Ga 4s and Ga 4p. A shell may have gaps between its marks, so its centre is a mean and needn't be a level. Weight in a distant band can pull a mark far out, and the centre too.", "Densities of states are of both spins, and are converged to about 5%, except beside narrow peaks and in dips. Those at the Fermi level are averaged over about 0.1 eV, so beside a steep edge they take in its tail.", "The rest of the states lies in shells that aren't named, such as most elements' outer s, or in no orbital, as between the atoms. Most metals' empty p shells aren't projected on, so their neighbours' counts and shares take in part of that weight.", "The d shell of La is wide enough to take in part of the neighbours' states, so its weight in the filled states and at the Fermi level can be too high.", "The f shell of La is empty in the free atom, so its count is mixed in from other states, and its weight in the filled states and at the Fermi level depends much on the projection."], "structure": {"cell": {"a": 4.41, "c": 11.064}, "sites": [["La", "2g", 0, 0.5, 0.2564], ["Mg", "1a", 0, 0, 0], ["Ag", "1b", 0.5, 0.5, 0], ["Ag", "2g", 0, 0.5, 0.6276], ["Ga", "1c", 0.5, 0.5, 0.5], ["Ga", "1d", 0, 0, 0.5], ["Ga", "2g", 0, 0.5, 0.8575]], "relaxed_in": "r²SCAN", "starting_structure": "a calculated one from the Alexandria database"}, "values": {"filled_shells": {"La 5d": {"electrons_per_atom": 2.1, "centre_eV": -1.96, "lower_mark_eV": -6.4, "upper_mark_eV": -0.2}, "La 4f": {"electrons_per_atom": 0.1, "centre_eV": -1.41, "lower_mark_eV": -5.2, "upper_mark_eV": -0.2}, "Ag 4d": {"electrons_per_atom": 9.7, "centre_eV": -5.26, "lower_mark_eV": -6.1, "upper_mark_eV": -4.3}, "Ga 4s": {"electrons_per_atom": 1.3, "centre_eV": -6.21, "lower_mark_eV": -8.3, "upper_mark_eV": -2.0}, "Ga 4p": {"electrons_per_atom": 2.5, "centre_eV": -2.15, "lower_mark_eV": -5.9, "upper_mark_eV": -0.3}}, "states_at_the_fermi_level_per_eV_per_atom": 0.49, "mean_states_per_eV_per_atom_in_ranges_from_the_fermi_level": {"−1.5 to 0 eV": 0.58, "−0.3 to 0 eV": 0.57, "0 to 0.3 eV": 0.44, "0 to 1.5 eV": 0.35}, "shares_at_the_fermi_level_percent": {"Ga 4p": 45, "La 5d": 36, "Ag 4d": 5, "La 4f": 4, "Ga 4s": 3, "the rest": 7}, "states_at_the_fermi_level_per_eV_per_atom_of_its_element": {"La 5d": 0.89, "La 4f": 0.094, "Ag 4d": 0.085, "Ga 4s": 0.039, "Ga 4p": 0.55}}, "ground_state": {"method": "r²SCAN", "program": "our DFT code", "energy_above_hull_meV_per_atom": 104, "magnetic_order": "none"}, "notes_on_the_results": {"notes": ["Within 1.5 eV of the Fermi level the density of states, per eV and atom and averaged over about 0.1 eV, is highest (0.72) at −0.40 eV. It stays above half of that from −1.68 to +0.88 eV, which reaches beyond those 1.5 eV. Within 1.5 eV of the Fermi level it is lowest (0.19) at +1.35 eV."]}, "run_times": {"this_property": ["Our DFT code, r²SCAN single point with density of states (10 atoms, 256 k-points, 1,350-point k-mesh for the density of states): 35 s on 16 vCPUs (AMD EPYC)."]}}